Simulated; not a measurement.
{"formula": "VMnCo2", "space_group": "Fm-3m", "property": "magnetocrystalline anisotropy and orbital moments", "method": {"name": "r²SCAN with spin–orbit coupling, by second variation with a local stand-in for r²SCAN's exchange–correlation kernel in the spins' response", "program": "dft", "known_error": "We haven't tested its orbital moments against measurements."}, "notes": ["Orbital moments are means over a site's atoms, within atomic spheres, in second variation, and positive where parallel to the atom's spin.", "The finest k-mesh has 729 points, with 40 empty bands and a smearing of 0.1 eV.", "The remaining notes are on the crystal's structure and ground state.", "r²SCAN can give a metal moments that are too large, or that the real one lacks, and can choose the wrong order."], "values": {"anisotropy_constant_MJ_per_m3": null, "spin_magnetisation_T": 1.45, "orbital_moments_μB": {"spins along a": {"V": -0.005, "Mn": 0.009, "Co": 0.04}}}, "structure": {"cell": {"a": 5.748}, "sites": [["V", "4a", 0, 0, 0], ["Mn", "4b", 0.5, 0.5, 0.5], ["Co", "8c", 0.25, 0.25, 0.25]], "relaxed_in": "r²SCAN", "starting_structure": "a calculated one from the Alexandria database"}, "ground_state": {"method": "r²SCAN", "program": "dft", "energy_above_hull_meV_per_atom": 0, "magnetic_order": "ferromagnetic"}, "notes_on_the_results": {"notes": ["Spin–orbit coupling is added to the collinear state by second variation. In r²SCAN the spin moments within atomic spheres are V −0.24, Mn 3.36, Co 1.51 μB.", "The crystal and its order are cubic, so to second order in the coupling no direction is favoured. The fourth-order constant that is left isn't calculated. In a metal it is usually some hundredths of a MJ/m³, but can be much more where an atom has a large orbital moment."]}, "run_times": {"this_property": ["r²SCAN single point with force-theorem magnetic anisotropy (4 atoms, 9×9×9 k-mesh, spin-polarised): 14 s on 4 vCPUs (Intel Xeon)."]}}